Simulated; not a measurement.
{"formula": "Bi3InO6", "space_group": "R-3", "property": "point defect", "of": {"defect": "interstitial Bi"}, "method": {"name": "DD-RSH-CAM supercell at one k-point, with the atoms held where r²SCAN left them after a search in PBEsol, and corrected for its size", "program": "VASP 6.6.1, with our DFT code for the band gap and the permittivities, and pydefect 0.10.1 for the correction", "known_error": "This sort of defect wasn't checked systematically, but donors' levels deeper than 0.1 eV were 0.4 eV from measured ones on average, and anion vacancies' 0.2 eV."}, "notes": ["Charges from +5 to +1 were calculated, in a supercell of 60 atoms whose images lie 10.3 Å apart. There, at one mean-value k-point, away from Γ, VASP relaxed 19 defect structures with PBEsol, and then, with r²SCAN, the best at each charge that the defect held. A relaxation stops, often at its first step in the second functional, once it is predicted to gain under 4 meV more in the first or 8 meV in the second, and that gain is counted. One that runs out of steps may have up to 50 meV left. The size correction (after Kumagai and Oba) uses a static permittivity of 15 to 28 by axis.", "Only its likeliest places were calculated, so a lower one may have been missed. Only the nearest neighbours are listed, so longer bonds may be left out.", "In our tests on nine oxides of Zn, Cd or main-group metals, DD-RSH-CAM's gap was always wider than the measured one, by 0.7 eV on average. So this gap may be too wide, and levels may lie nearer one edge or both than is given.", "The remaining notes are on the crystal's structure and ground state.", "With spin–orbit coupling a gap in r²SCAN is usually too narrow, so it needn't be nearer the real one than the gap without."], "caution": "Some of these results are doubtful; see the notes after them.", "values": {"host_band_gap_eV": 4.01, "stable_charges": null, "transition_levels": [{"charges": "+5/+3", "above_valence_band_eV": 1.43, "below_conduction_band_eV": 2.58}, {"charges": "+3/+1", "above_valence_band_eV": 2.59, "below_conduction_band_eV": 1.41}, {"charges": "+1/0", "above_valence_band_eV": null, "below_conduction_band_eV": null}]}, "structure": {"cell": {"a": 10.327, "c": 10.749}, "sites": [["Bi", "18f", 0.05, 0.2571, 0.2031], ["In", "3a", 0, 0, 0], ["In", "3b", 0, 0, 0.5], ["O", "18f", 0.0202, 0.1725, 0.8715], ["O", "18f", 0.0562, 0.2017, 0.3936]], "relaxed_in": "r²SCAN", "starting_structure": "a calculated one from the Alexandria database"}, "ground_state": {"method": "r²SCAN", "program": "our DFT code", "energy_above_hull_meV_per_atom": 59, "magnetic_order": "none"}, "notes_on_the_results": {"notes": ["VASP then ran DD-RSH-CAM on five of the defect's structures and on the perfect cell, with the atoms held. Those are the states that were stable in r²SCAN or might become so, and the hybrid hasn't tested any other charge. The valence-band top is the perfect cell's highest level, moved by r²SCAN's step from its k-point to the true top, and the gap of 4.0 eV is DD-RSH-CAM's by our DFT code. These values leave out spin–orbit coupling, which narrows the ground state's gap by 0.23 eV. DD-RSH-CAM's share of exact exchange falls from 100% at short range to 19% at long range, which is the inverse of the crystal's electronic permittivity, and is half way between at 0.4 Å.", "The study in r²SCAN has these doubts. No charge more negative than +1 was calculated. The defect may rearrange again to take more carriers, so which of those are stable isn't known. The hybrid ran only on its structures, so a level beside a charge of 0 isn't settled here either.", "As the Fermi level rises through the gap, the defect's charge seems to go from +5 to +3, then +1, then 0. (+5/+3) lies 1.43 eV above the valence-band top and 2.58 eV below the conduction-band bottom. It takes more than one electron at once (negative U), and there the charge +4 lies 1.17 eV higher. (+3/+1) lies 2.59 eV above the valence-band top and 1.41 eV below the conduction-band bottom. It takes more than one electron at once (negative U), and there the charge +2 lies 0.24 eV higher. (+1/0) isn't settled: at a charge of 0, its electron might trap itself in so polar a crystal, and no distortion that would trap it was calculated. It isn't known whether the defect can turn negative.", "Counting from the valence-band top, the study from r²SCAN's energies, in HSE06's gap of 3.4 eV, has (+5/+3) at 0.96 eV; (+3/+1) at 1.84 eV; (+1/0) not settled. That puts (+5/+3) 2.42 eV and (+3/+1) 1.55 eV below HSE06's conduction-band bottom. Not all of that study's levels are settled.", "At a charge of +3, it has 4 O at 2.17 to 2.53 Å, and one O atom has moved 0.7 Å towards it. At a charge of +1, it has 3 O at 2.27 to 2.32 Å, and one In atom has moved 1.7 Å away from it. At a charge of +5, it has 3 O at 2.12 to 2.25 Å.", "At a charge of +3, DD-RSH-CAM leaves a force of 1.0 eV/Å, net of any in the perfect cell, on an atom, so that state might gain up to some tenths of an eV by relaxing.", "At a charge of +5 the correction for the cell's size is 1.2 eV. It takes the charge as a point, and hasn't been tested here at so high a charge, so what rests on that state is less sure than usual. Not every starting structure settled in the search for a distortion that traps an electron at a charge of +5, so a lower state at a charge of +4 may have been missed.", "The remaining notes are on the crystal's structure and ground state.", "Without spin–orbit coupling, a wide gap in r²SCAN of an oxide of Bi is typically within about 10% of the measured edge of absorption."]}, "run_times": {"this_property": ["Our DFT code, r²SCAN DFPT permittivity and Born charges with their ground state (20 atoms, 54 k-points, further k-points of its own for the field's response): 16 s on 16 vCPUs (AMD EPYC).", "Our DFT code, RPA@r²SCAN dielectric matrix at one q-point with its ground state (20 atoms, 4 k-points, 1,381 empty bands, 150 eV screening cutoff): 28 s on 16 vCPUs (AMD EPYC).", "Our DFT code, DD-RSH-CAM single point (20 atoms, 54 k-points): 1.9 min on 16 vCPUs (AMD EPYC).", "Our DFT code, DD-RSH-CAM's screened stand-in single point with band energies (20 atoms, 54 k-points, bands at 3 k-points): 3.2 min on 16 vCPUs (AMD EPYC).", "Our DFT code, r²SCAN single point (20 atoms, 54 k-points): 14 s on 4 vCPUs (Intel Xeon Platinum 8488C).", "Our DFT code, HSE06 single point with band energies (20 atoms, 54 k-points, bands at 3 k-points): 2.9 min on 16 vCPUs (AMD EPYC).", "Our DFT code, r²SCAN single point with band energies (20 atoms, 81 k-points, bands at 4 k-points): 11 s on 4 vCPUs (Intel Xeon 6975P-C).", "Our DFT code, r²SCAN DFPT Γ-point phonons, permittivity and Born charges with their ground state (20 atoms, 54 k-points, further k-points of its own for the field's response): 74 s on 16 vCPUs (AMD EPYC).", "pydefect, finite-size charge corrections, 38 runs: 2 to 6 s each on 4 vCPUs, summing to 93 s.", "Its runs, timed or not, include those on the perfect crystal, and the semilocal search for the defect's structures."]}}